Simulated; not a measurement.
{"formula": "MgB2", "space_group": "P6/mmm", "property": "relaxed structure and ground state", "method": {"name": "r²SCAN+D4", "program": "dft", "in_general": "The crystal is relaxed with density functional theory in a plane-wave PAW code, using r²SCAN+D4, with spin. That is r²SCAN, a meta-GGA functional, with the D4 correction for dispersion forces. DFT starts from a learned potential's guess (PET-MAD or PET-OMat) where that lies near the starting structure, and from the starting structure too where the guess goes far. A few collinear magnetic orders are tried wherever a moment survives, and the relaxation keeps the starting symmetry unless such an order lowers it. All this is at 0 K, for perfectly ordered crystals, without zero-point energy, spin–orbit coupling or a Hubbard U. D4 adds an attraction between pairs of atoms, whose strength goes by their elements, their numbers of neighbours and their estimated charges, and a term for triples. For many elements the pairs' strength can change abruptly with the number of neighbours, which put steps of up to 40 meV per atom in the energies of their measured crystals as we scaled the cells. Such steps turned up with Be, Na, Mg, K, Ca, Cr, Mn, Fe, Co, Ni, Rb, Sr, Tc, Ru, Pd, In, Sn, Cs, Ba, Eu, Re, Os, Tl and Pb, though seldom with some of them. Smaller ones, of up to about 7 meV per atom, also turned up with some of the other elements, most often Mo and W."}, "notes": ["The dispersion term of r²SCAN+D4 can change abruptly with an atom's number of neighbours. As we scaled measured crystals' cells, this put steps of up to 29 meV per atom in the energies of some with Mg. We didn't check this crystal or its elements' references for such a step. One could make its cell and energy wrong."], "structure": {"cell": {"a": 3.06, "c": 3.494}, "sites": [["Mg", "1a", 0, 0, 0], ["B", "2d", "1/3", "2/3", 0.5]], "relaxed_in": "r²SCAN+D4", "starting_structure": "a measured one from the Crystallography Open Database", "before_relaxation": {"space_group": "P6/mmm", "cell": {"a": 3.085, "c": 3.523}, "sites": [["Mg", "1a", 0, 0, 0], ["B", "2d", "1/3", "2/3", 0.5]]}}, "values": {"volume_Å3_per_atom": 9.44, "density_g_per_cm3": 2.69, "formation_energy_eV_per_atom": -0.199, "band_gap_eV": 0.0, "magnetic_order": "none"}, "measured": ["Measured at an unlisted temperature: a = 3.085 Å and c = 3.523 Å (J. Appl. Chem. USSR, engl. trans. 44, 970, 1971; COD 1000026). The relaxed volume is 2.4% smaller."], "notes_on_the_results": {"notes": ["Relaxed MgB₂: space group P6/mmm, 3 atoms in the primitive cell, 9.44 Å³ per atom, 2.69 g/cm³", "Neighbours: Mg has 12 B at 2.48 Å and 6 Mg at 3.06 Å. B has 3 B at 1.77 Å and 6 Mg at 2.48 Å.", "Formation energy: −0.199 eV per atom, from hcp Mg (space group P6_3/mmc) and α-rhombohedral B (space group R-3m).", "Magnetism: no moments survive from a start with parallel spins.", "Band gap (r²SCAN+D4): none, so it is a metal. The density of states at the Fermi level, averaged over about 0.1 eV, is 0.22 per eV per atom."]}, "run_times": {"this_calculation": ["r²SCAN+D4 single point, 3 runs (3 atoms): from 1 s (1,440 k-points, light settings) to 2 s (1,440 k-points, spin-polarised, light settings) on 4 vCPUs (Intel Xeon), summing to 5 s.", "r²SCAN+D4 relaxation, 2 runs (3 atoms, 5 steps): 4 s (1,584 k-points) and 19 s (9,196 k-points) on 4 vCPUs (Intel Xeon).", "r²SCAN+D4 single point with band energies (3 atoms, 1,859 k-points, bands at 500 k-points): 3 s on 4 vCPUs (Intel Xeon).", "Together these used 2.1 vCPU-minutes."]}}